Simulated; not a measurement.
{"material": "amorphous SiO₂/largely crystalline HfO₂ with an oxide layer of 75% La and 25% Ga", "family": "dipole layers between amorphous silica and largely crystalline hafnia", "design": {"dopant": "La", "codopant": "Ga", "share": 25}, "added_cations_1e14_per_cm2": {"Ga": 1.81, "La": 5.44}, "method": "Learned potentials made this structure. NEP89 quenched the two films, and PET-MAD relaxed them, and then, with every mass set to 25 u, melted the middle of the stack at 5000 K, held it at 3200 K for 4.5 ps, cooled it to 1400 K in 9 ps and then to 100 K, and relaxed it. r²SCAN at 500 eV (PAW, Γ point, dipole correction) then relaxed it for up to 12 steps, towards 0.12 eV/Å. Atoms tagged 0 stayed where the potentials put them, and those tagged 2 moved as one body. The undoped stacks' and crystalline oxides' values were calculated beforehand in the DFT code, with the same PAW files. A threshold shift is the vacuum step of a blank, which is the same stack with a layer of HfO₂, less this stack's.", "check_against_measurements": "This method missed its check: for six elements, differences between mean shifts were 0.32 V off, where 0.25 was allowed and predicting no change gives 0.44. That supports a large change's direction, and not its size. The other quantities are unchecked. No measured shift was compared for Ga.", "limits": "There is no silicon channel, gate metal or fixed charge, and the layer was put at the interface by hand. The potentials have no explicit long-range electrostatics. PET-MAD's energies favour large dipoles more than r²SCAN's do, so it probably exaggerates differences between layers. The slab's free faces can set its gap. The melt's height is fixed by an assumed volume for each oxide, which the added thickness mostly repeats.", "note": "This is one small glass. Its step scatters from glass to glass by 0.6 to 1.2 V, depending on the layer, so only the mean of many is a prediction. A state's shares are as the DFT code divides it among the atoms, and another division would give other shares.", "zero_of_the_shifts": "The blank only adds HfO₂ to HfO₂, which should shift nothing, yet its vacuum step lies 0.26 ± 0.05 V from that of the stack with no layer, for an unknown cause. So the zero of these shifts is unsure by about that much, and those from the blank were mostly more negative than the measured ones.", "threshold_shift_of_all_cells_V": {"mean": -0.557, "standard_error": 0.062, "cells": 128, "mean_from_the_stack_with_no_layer": -0.292}, "r2SCAN": {"vacuum_step_hafnia_less_silica_eV": -1.234, "slab_gap_eV": 4.456, "highest_filled_state_shares": {"Si": 0.01, "O": 0.94, "Hf": 0.01, "Ga": 0.0, "La": 0.04}, "lowest_empty_state_shares": {"Si": 0.0, "O": 0.39, "Hf": 0.61, "Ga": 0.0, "La": 0.0}, "threshold_shift_V": -0.246, "largest_force_left_eV_per_angstrom": 0.063, "dopants": {"Ga": {"effective_coordination_number": 4.36, "oxygen_bond_angstrom": 1.89, "share_of_its_oxygens_on_Si": 0.56, "share_of_its_oxygens_on_Hf": 0.33}, "La": {"effective_coordination_number": 5.16, "oxygen_bond_angstrom": 2.434, "share_of_its_oxygens_on_Si": 0.48, "share_of_its_oxygens_on_Hf": 0.48}}, "Si_O_Si_bridges": 41, "oxygens_on_one_Si": 14, "O_O_bonds": 0}, "structure_from_the_learned_potentials": {"cell_angstrom": [10.5, 10.5, 29.0], "elements": "Si O Si O O O O O O Si O O Si O O O Si O O O Si O O O Si O O O O O Si O Si Si Si Si Si Si O O O O O Si Si O O O Si O O Si O Si Si O O Si O Si O O O O Si O O O O O Si O O Hf O O O O O O O O Hf Hf O Hf O O Hf O O O O O O O O O Hf Hf Hf Hf Hf Hf Hf O Hf O O O O O Hf Hf Hf Hf O O O Hf O O O Hf O O O Hf O O O O O Hf Hf O O O O Hf O Hf O O Ga La O O O La O La O O O O O La Ga O O La O La", "tags": "00101001100001000111111100000101000011100011011011010110011001000110111021122122111211212121211222121211122111121121221122221122221212211212122111111111111111111111", "positions_angstrom": [[4.132, 8.754, 5.79], [2.688, 8.373, 5.088], [2.249, 9.252, 14.905], [7.721, 10.191, 6.152], [3.252, 8.001, 14.629], [3.812, 10.216, 6.398], [1.936, 1.716, 5.909], [4.003, 2.844, 9.965], [5.052, 9.965, 10.051], [5.612, 3.394, 6.502], [0.353, 2.418, 7.998], [10.269, 0.332, 6.505], [8.254, 7.881, 8.326], [9.37, 2.809, 10.183], [8.756, 3.938, 7.761], [3.432, 5.638, 8.208], [9.342, 2.672, 8.592], [1.442, 2.671, 10.198], [4.279, 6.161, 12.968], [6.455, 2.74, 10.679], [4.661, 8.464, 10.632], [5.032, 3.679, 12.709], [7.242, 1.819, 16.562], [1.48, 6.294, 9.917], [0.407, 1.832, 6.46], [3.043, 1.366, 8.178], [9.001, 9.326, 8.308], [4.945, 4.82, 6.079], [0.233, 7.231, 5.41], [7.854, 9.625, 11.254], [9.237, 6.753, 5.848], [3.604, 7.757, 9.673], [8.638, 3.799, 6.134], [2.546, 6.866, 8.833], [3.883, 5.871, 6.654], [1.753, 7.31, 5.936], [1.479, 5.591, 11.396], [4.43, 4.065, 16.319], [2.843, 0.713, 10.814], [9.83, 2.774, 5.633], [2.514, 5.866, 5.758], [5.71, 3.415, 8.106], [1.123, 9.837, 13.884], [0.167, 2.963, 11.164], [7.04, 8.724, 5.932], [8.086, 7.439, 12.58], [1.385, 6.584, 12.654], [8.46, 1.379, 8.114], [5.408, 3.555, 9.7], [5.054, 1.107, 12.284], [4.424, 7.41, 6.678], [7.557, 8.055, 11.183], [5.634, 8.903, 5.128], [4.365, 4.94, 11.913], [5.982, 2.445, 12.222], [9.16, 6.843, 7.471], [8.917, 5.226, 5.421], [2.752, 1.895, 9.695], [8.123, 7.347, 9.824], [3.354, 1.25, 6.61], [6.888, 8.104, 7.454], [0.205, 4.569, 11.556], [7.098, 3.296, 5.837], [4.581, 2.198, 6.098], [8.854, 0.055, 7.264], [7.124, 2.307, 13.363], [4.901, 2.786, 15.433], [1.863, 7.658, 7.555], [5.203, 5.0, 10.478], [5.949, 7.649, 11.12], [4.238, 0.104, 11.338], [8.114, 7.74, 5.186], [9.175, 1.578, 23.857], [6.853, 1.772, 18.578], [8.025, 6.753, 18.174], [6.366, 1.576, 23.908], [9.176, 5.081, 23.855], [8.007, 8.492, 20.17], [1.436, 3.327, 22.096], [3.931, 8.577, 23.858], [9.06, 8.362, 14.943], [0.11, 4.897, 19.548], [1.342, 8.595, 18.382], [10.47, 10.325, 23.484], [8.091, 5.069, 20.25], [3.921, 3.272, 19.681], [3.926, 1.583, 23.853], [5.581, 6.434, 18.958], [7.803, 1.578, 22.384], [5.884, 3.507, 19.397], [3.967, 6.826, 21.899], [3.97, 9.126, 12.004], [9.182, 8.579, 23.858], [7.999, 1.581, 20.277], [0.85, 2.863, 16.314], [3.923, 5.081, 23.859], [6.365, 5.076, 23.909], [3.961, 3.334, 21.898], [6.935, 5.07, 18.502], [5.22, 6.827, 23.484], [6.64, 8.332, 18.429], [2.555, 5.079, 22.382], [9.476, 3.354, 19.857], [9.514, 6.788, 19.655], [3.85, 6.984, 19.756], [6.686, 3.328, 22.095], [10.473, 6.828, 23.48], [3.096, 5.054, 20.176], [9.812, 0.711, 15.427], [8.29, 3.465, 18.191], [8.906, 3.694, 15.476], [9.212, 3.326, 21.901], [7.0, 3.584, 15.016], [9.553, 2.228, 16.737], [7.803, 5.078, 22.384], [3.732, 10.383, 19.678], [9.215, 10.326, 21.9], [1.116, 5.078, 23.906], [1.034, 5.881, 15.127], [9.173, 10.182, 19.622], [1.116, 1.576, 23.912], [6.372, 8.579, 23.91], [6.689, 10.327, 22.092], [5.216, 3.328, 23.482], [5.062, 8.822, 19.544], [0.133, 6.951, 18.003], [6.691, 6.829, 22.098], [5.223, 10.326, 23.482], [1.439, 10.328, 22.096], [3.966, 10.324, 21.901], [2.834, 1.682, 20.271], [9.216, 6.829, 21.898], [2.747, 7.065, 18.142], [2.558, 8.579, 22.384], [2.552, 1.578, 22.385], [10.04, 1.708, 18.784], [3.154, 0.1, 15.167], [1.442, 6.829, 22.09], [7.153, 5.426, 14.349], [10.466, 3.326, 23.484], [3.607, 3.736, 17.706], [7.808, 8.578, 22.385], [1.123, 8.576, 23.907], [2.634, 8.596, 20.275], [2.604, 6.321, 14.164], [9.521, 6.198, 14.043], [2.567, 10.176, 18.186], [5.975, 4.61, 16.708], [5.919, 8.529, 16.614], [8.519, 10.192, 13.302], [3.543, 5.164, 15.542], [1.424, 1.628, 14.35], [7.432, 10.291, 18.439], [9.994, 9.678, 17.835], [0.108, 2.072, 12.489], [4.959, 1.2, 18.675], [0.02, 8.61, 20.006], [5.899, 7.481, 14.292], [10.051, 9.406, 16.016], [1.322, 8.827, 16.212], [2.8, 4.654, 11.577], [5.368, 0.258, 15.816], [6.472, 9.723, 14.142], [1.475, 5.178, 17.256]]}, "structure_after_r2SCAN": {"cell_angstrom": [10.5, 10.5, 29.0], "elements": "Si O Si O O O O O O Si O O Si O O O Si O O O Si O O O Si O O O O O Si O Si Si Si Si Si Si O O O O O Si Si O O O Si O O Si O Si Si O O Si O Si O O O O Si O O O O O Si O O Hf O O O O O O O O Hf Hf O Hf O O Hf O O O O O O O O O Hf Hf Hf Hf Hf Hf Hf O Hf O O O O O Hf Hf Hf Hf O O O Hf O O O Hf O O O Hf O O O O O Hf Hf O O O O Hf O Hf O O Ga La O O O La O La O O O O O La Ga O O La O La", "tags": "00101001100001000111111100000101000011100011011011010110011001000110111021122122111211212121211222121211122111121121221122221122221212211212122111111111111111111111", "positions_angstrom": [[4.132, 8.754, 5.79], [2.688, 8.373, 5.088], [2.518, 9.39, 14.694], [7.721, 10.191, 6.152], [3.488, 8.115, 14.461], [3.812, 10.216, 6.398], [1.936, 1.716, 5.909], [4.029, 2.868, 9.958], [5.019, 10.02, 9.985], [5.612, 3.394, 6.502], [0.353, 2.418, 7.998], [10.269, 0.332, 6.505], [8.254, 7.881, 8.326], [9.384, 2.874, 10.173], [8.756, 3.938, 7.761], [3.432, 5.638, 8.208], [9.342, 2.672, 8.592], [1.47, 2.77, 10.156], [4.389, 6.272, 12.808], [6.497, 2.758, 10.62], [4.668, 8.521, 10.604], [5.093, 3.744, 12.62], [7.518, 1.996, 16.334], [1.453, 6.272, 9.865], [0.407, 1.832, 6.46], [3.043, 1.366, 8.178], [9.001, 9.326, 8.308], [4.945, 4.82, 6.079], [0.233, 7.231, 5.41], [7.967, 9.708, 11.057], [9.237, 6.753, 5.848], [3.606, 7.744, 9.694], [8.638, 3.799, 6.134], [2.546, 6.866, 8.833], [3.883, 5.871, 6.654], [1.753, 7.31, 5.936], [1.534, 5.62, 11.358], [4.688, 4.219, 16.121], [2.831, 0.782, 10.812], [9.83, 2.774, 5.633], [2.514, 5.866, 5.758], [5.71, 3.415, 8.106], [1.383, 9.96, 13.679], [0.192, 3.004, 11.134], [7.04, 8.724, 5.932], [8.199, 7.594, 12.499], [1.486, 6.696, 12.54], [8.46, 1.379, 8.114], [5.433, 3.576, 9.676], [5.063, 1.173, 12.239], [4.424, 7.41, 6.678], [7.616, 8.153, 11.107], [5.634, 8.903, 5.128], [4.439, 5.006, 11.823], [6.029, 2.488, 12.161], [9.16, 6.843, 7.471], [8.917, 5.226, 5.421], [2.761, 1.949, 9.675], [8.132, 7.319, 9.805], [3.354, 1.25, 6.61], [6.888, 8.104, 7.454], [0.271, 4.593, 11.603], [7.098, 3.296, 5.837], [4.581, 2.198, 6.098], [8.854, 0.055, 7.264], [7.212, 2.361, 13.25], [5.136, 2.926, 15.257], [1.863, 7.658, 7.555], [5.258, 5.047, 10.389], [6.0, 7.777, 11.097], [4.242, 0.168, 11.29], [8.114, 7.74, 5.186], [9.509, 1.77, 23.612], [7.148, 1.955, 18.34], [8.333, 6.932, 17.915], [6.7, 1.768, 23.662], [9.51, 5.272, 23.61], [8.321, 8.663, 19.925], [1.77, 3.519, 21.851], [4.265, 8.769, 23.613], [9.374, 8.501, 14.734], [0.409, 5.065, 19.3], [1.657, 8.775, 18.166], [10.804, 10.517, 23.239], [8.399, 5.26, 20.007], [4.244, 3.45, 19.46], [4.26, 1.775, 23.608], [5.901, 6.629, 18.72], [8.137, 1.77, 22.139], [6.197, 3.7, 19.179], [4.301, 7.018, 21.654], [3.98, 9.196, 11.961], [9.516, 8.771, 23.613], [8.308, 1.783, 20.038], [1.134, 3.023, 16.06], [4.257, 5.273, 23.614], [6.699, 5.268, 23.664], [4.295, 3.526, 21.653], [7.241, 5.256, 18.268], [5.554, 7.019, 23.239], [6.945, 8.518, 18.187], [2.888, 5.27, 22.137], [9.766, 3.538, 19.608], [9.806, 6.997, 19.419], [4.169, 7.177, 19.507], [7.02, 3.52, 21.85], [10.807, 7.019, 23.235], [3.413, 5.242, 19.933], [10.083, 0.861, 15.219], [8.591, 3.662, 17.93], [9.168, 3.858, 15.216], [9.546, 3.518, 21.656], [7.241, 3.711, 14.838], [9.846, 2.404, 16.485], [8.137, 5.27, 22.139], [4.023, 10.58, 19.429], [9.549, 10.518, 21.655], [1.45, 5.27, 23.66], [1.257, 5.998, 14.994], [9.48, 10.379, 19.377], [1.45, 1.768, 23.666], [6.706, 8.771, 23.665], [7.023, 10.518, 21.847], [5.549, 3.52, 23.237], [5.355, 9.015, 19.278], [0.443, 7.138, 17.798], [7.025, 7.021, 21.852], [5.557, 10.518, 23.237], [1.773, 10.52, 21.851], [4.3, 10.516, 21.656], [3.14, 1.87, 20.045], [9.55, 7.021, 21.653], [3.07, 7.259, 17.9], [2.892, 8.771, 22.139], [2.886, 1.77, 22.14], [10.323, 1.884, 18.529], [3.432, 0.231, 14.93], [1.776, 7.021, 21.845], [7.348, 5.542, 14.156], [10.8, 3.518, 23.239], [3.873, 3.899, 17.507], [8.141, 8.77, 22.14], [1.456, 8.768, 23.662], [2.945, 8.78, 20.034], [2.796, 6.45, 14.017], [9.719, 6.289, 13.931], [2.828, 10.397, 17.967], [6.231, 4.763, 16.507], [6.207, 8.702, 16.386], [8.846, 10.255, 13.055], [3.806, 5.322, 15.356], [1.71, 1.757, 14.137], [7.723, 10.479, 18.218], [10.268, 9.83, 17.618], [0.129, 2.031, 12.395], [5.26, 1.397, 18.462], [0.332, 8.812, 19.792], [6.111, 7.606, 14.119], [10.341, 9.563, 15.804], [1.609, 8.996, 16.016], [2.862, 4.698, 11.54], [5.683, 0.432, 15.524], [6.753, 9.842, 13.902], [1.789, 5.338, 17.102]]}, "run_times": ["melt and quench of 2 cells with the learned potential PET-MAD, 64 runs (164 atoms): 2,234 to 7,259 s each on 4 vCPUs (AMD EPYC, Intel Xeon).", "r²SCAN relaxation, 128 runs (164 atoms): 120 to 1,363 s each on 16 vCPUs (AMD EPYC, Intel Xeon).", "HSE06 single point, 4 runs (164 atoms): 431 to 812 s each on 16 vCPUs (AMD EPYC, Intel Xeon)."]}